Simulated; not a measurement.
{"formula": "Ni2In2Ga", "space_group": "Immm", "property": "optical response and colour of a metal", "method": {"name": "r²SCAN", "program": "dft", "known_error": "In our tests on 21 metals, its reflectance near 633 nm missed the measured one by 4 percentage points in the median, but by 19 to 28 in copper, TiN and AuAl₂, and in an earlier test by 38 in VN."}, "notes": ["The spectrum is that of independent particles, without local fields or spin–orbit coupling. The free electrons' damping isn't calculated, but taken as 0.1 eV. The transitions between bands are smeared by 0.1 eV, and their lifetimes, which would smooth peaks and dips, are left out.", "A reflectance is a flat surface's at normal incidence, and the colour is that of its mirror reflection in daylight. They and ε are means over polarisations. The film is free-standing and has that mean ε, and the sunlight is AM1.5G. The sphere is far smaller than the wavelength, and a value for a range is a mean over photon energy. The dip is the lowest clear local minimum from 390 to 750 nm, and its place is only rough.", "The lowest plasmon is taken as the first energy at which ε₁ rises through zero with an ε₂ under 2, or under 5 if that zero is sharp. The strongest peak of energy loss can lie far higher. Over 8 eV ε₁ often grazes zero, so the plasmon can be many eV wide, and another zero could have counted. Its energy hasn't been tested against measurement."], "values": {"unscreened_plasma_energy_of_free_electrons_eV": 6.53, "least_unscreened_plasma_energy_over_polarisations_eV": 5.44, "polarisation_of_plasmon_and_onset": "along a", "lowest_plasmon_eV": 13.64, "interband_onset_eV": null, "reflectance_percent": {"450 nm": 47, "550 nm": 50, "633 nm": 53, "650 nm": 54}, "permittivity_at_633_nm": {"ε1": -0.64, "ε2": 15}, "dip_in_reflectance": {"wavelength_nm": 470, "reflectance_percent": 46}, "interband_ε2": {"0.5 eV": 20, "0.75 eV": 13, "1 eV": 14, "1.25 eV": 18, "1.5 eV": 18, "2 eV": 14, "3 eV": 16, "5 eV": 8.3}, "plasmonic_quality_−ε1/ε2_at_633_nm": 0.04, "colour_CIELAB": {"L*": 76, "a*": 1, "b*": 3, "C*": 4}, "sunlight_absorbed_by_an_opaque_piece_percent": 40, "daylight_through_a_10_nm_film_percent": 29, "width_of_hyperbolic_range_eV": 0.0, "absorption_of_a_small_sphere_in_water_um2_per_um3": {"400 to 700 nm": 14, "700 to 1350 nm": 6.2}, "mean_interband_ε2_from_800_to_2500_nm": 16}, "structure": {"cell": {"a": 3.892, "b": 5.166, "c": 7.935}, "sites": [["Ni", "4g", 0, 0.2578, 0], ["In", "4i", 0, 0, 0.3034], ["Ga", "2b", 0, 0.5, 0.5]], "relaxed_in": "r²SCAN", "starting_structure": "a calculated one from the Alexandria database"}, "ground_state": {"method": "r²SCAN", "program": "dft", "energy_above_hull_meV_per_atom": 69, "magnetic_order": "none"}, "notes_on_the_results": {"notes": ["The free electrons' plasma energy is 6.53 eV (7.8 along a, 5.4 along b and 6.1 along c). The plasmon is given for light polarised along a, where the crystal conducts best. With the transitions between bands, the lowest plasmon lies at 13.64 eV, where that polarisation's ε₁ rises through zero and ε₂, with the free electrons' part, is 0.55.", "Up to 8 eV, the mean ε₂ of the transitions between bands has local peaks of 19 at 1.4 eV and 22 at 3.6 eV. For light polarised along a, the ε₂ of the transitions between bands is already over 1 at 0.3 eV, the lowest energy that is looked at, so no onset is given. A clear window, in which it stays under 1 just above the plasmon, is looked for only where the plasmon lies under 5 eV.", "At 633 nm, by axis, ε is −7.0 + 13i along a, 9.3 + 15i along b and −4.2 + 18i along c. Depending on the polarisation, it reflects 60% along a, 43% along b and 57% along c, a contrast of 17 points.", "The absorption of a small sphere of it in water has no strong, clear peak between 0.5 and 5 eV, but rises to 57 μm² per μm³ by 5 eV. The sphere's plasmon needs ε₁ near −3.5 and a small ε₂.", "From 1.19 eV to 3.68 eV, ε₁ is negative for one polarisation and positive for another. But to count as hyperbolic it has to be larger in size than ε₂ in both, and no such range is 0.05 eV wide. Within that stretch it comes nearest at 1.91 eV, where ε is −8.1 + 13i along a, 8.9 + 14i along b and −4.8 + 18i along c."]}, "run_times": {"this_property": ["r²SCAN single point with independent-particle optics (5 atoms, 756 k-points, 378-point k-mesh for the optics, 74 bands, k·p interpolation between the k-points): 69 s on 4 vCPUs (AMD EPYC)."]}}